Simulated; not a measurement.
{"formula": "LaCoSn2Bi", "space_group": "P4/mmm", "property": "Mössbauer parameters", "of": {"nucleus": "119Sn"}, "method": {"name": "r²SCAN+rVV10", "program": "dft", "known_error": "In our tests its isomer shifts missed 27 measured ones by 0.12 mm/s on average, and its splittings were typically a quarter off, and too large for tin(II)."}, "notes": ["The parameters are for atoms at rest. Velocities are for the γ ray of 23.87 keV. The splitting has the sign of eQVzz, for the excited level's tabulated quadrupole moment Q of −132 mb (Stone, IAEA, INDC(NDS)-0833, 2021).", "The isomer shift is against CaSnO₃ or SnO₂, from the density at the nucleus by a straight line that is fitted to the measured shifts of 27 sites. How well it ranks similar crystals hasn't been tested.", "Spin–orbit coupling is left out, which can move the gradients at and beside Sn and Bi. In our tests it moved some heavy elements' by next to nothing, and Bi's in Bi₂Se₃ by over half.", "The remaining notes are on the crystal's structure and ground state.", "r²SCAN puts the magnetic metals Cr, Fe and Co too low in energy beside many of their compounds, so one that has been made can seem unstable, most of all where that element is among its competing phases."], "structure": {"cell": {"a": 4.943, "c": 5.146}, "sites": [["La", "1a", 0, 0, 0], ["Co", "1b", 0, 0, 0.5], ["Sn", "2e", 0, 0.5, 0.5], ["Bi", "1c", 0.5, 0.5, 0]], "relaxed_in": "r²SCAN+rVV10", "starting_structure": "a calculated one from the Alexandria database"}, "values": {"sites": {"Sn": {"isomer_shift_mm_per_s": 2.34, "quadrupole_splitting_mm_per_s": 3.57, "Vzz_1e21_V_per_m2": -41.0, "asymmetry": 0.55, "Vzz_axis": "at right angles to c (towards a neighbouring Co)"}}}, "ground_state": {"method": "r²SCAN+rVV10", "program": "dft", "energy_above_hull_meV_per_atom": 113, "magnetic_order": "none"}, "notes_on_the_results": {"notes": ["By Löwdin's projections, Sn's valence shell holds 1.53 s and 2.51 p electrons, of which the p orbital along the axis of Vzz holds 1.05 electrons, and the two across it 0.73 each on average. These counts move charge from anions to cations, so they compare only between sites with like neighbours, and to about 0.03 electron. In our tests such counts followed large changes of a gradient, but not always those of about 10%. In a few test crystals an s electron was worth about +3.6 mm/s of shift, and a p electron −0.4."]}, "run_times": {"this_property": ["r²SCAN+rVV10 single point with electric field gradients (5 atoms, 3,136 k-points): 18 s on 16 vCPUs (AMD EPYC).", "r²SCAN+rVV10 single point with electric field gradients (5 atoms, 1,458 k-points): 22 s on 4 vCPUs (AMD EPYC).", "r²SCAN+rVV10 single point (5 atoms, 686 k-points): 22 s on 4 vCPUs (AMD EPYC).", "Together these used 7.7 vCPU-minutes."]}}